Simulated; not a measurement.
{"series": "One C atom in each repeat of the asymmetric 53° boundary (12 -10 -2 3)/(-4 -6 10 13) of Ru (hcp)", "what_changes": "its site, of which the three lowest are chosen and the rest sampled", "about": "These values are gathered from the members' own records, and the series may have further members that aren't given here. A pair of members is compared in the methods that have both. The methods disagree on it if two put it in opposite orders, each by more than any stated margin, and it's otherwise too close to tell if one is within that margin. Signs are counted likewise. A percentage is null where the mean size is within the margin. Agreement between methods doesn't show that they're right.", "quantities": [{"quantity": "the added specific resistance at 300 K, in fΩ m²", "methods_and_checks": ["Plane-wave DFT, of one flat boundary in a small repeat, which r²SCAN relaxed from learned potentials' proposals. Clean, it has about 0.79 fΩ m² in r²SCAN. A resistance is from the Landauer transmission, and leaves out the perfect crystals' ballistic one. We found no usable measurement of what a known amount of an impurity adds to a boundary's resistance. On elemental metals' clean boundaries this method missed its lab check, as in earlier studies, since real polycrystals resisted up to several times as much. These energies haven't been compared with measurements."], "members": [{"member": "number 1 of a learned potential's 123 sites", "r²SCAN": -0.006, "PBEsol": -0.005, "LAK": -0.006}, {"member": "number 2 of a learned potential's 123 sites", "r²SCAN": -0.009, "PBEsol": -0.008, "LAK": -0.01}, {"member": "number 3 of a learned potential's 123 sites", "r²SCAN": -0.007, "PBEsol": -0.007, "LAK": -0.008}, {"member": "number 10 of a learned potential's 123 sites", "note": "The guest moved by 0.8 Å from the potential's site, and may now be at another of this series.", "r²SCAN": -0.005, "PBEsol": -0.005, "LAK": -0.006}, {"member": "number 24 of a learned potential's 123 sites", "r²SCAN": 0.019, "PBEsol": 0.018, "LAK": 0.02}, {"member": "number 37 of a learned potential's 123 sites", "r²SCAN": -0.015, "PBEsol": -0.015, "LAK": -0.016}, {"member": "number 50 of a learned potential's 123 sites", "r²SCAN": 0.02, "PBEsol": 0.021, "LAK": 0.019}, {"member": "number 64 of a learned potential's 123 sites", "r²SCAN": 0.021, "PBEsol": 0.02, "LAK": 0.022}, {"member": "number 77 of a learned potential's 123 sites", "r²SCAN": 0.039, "PBEsol": 0.039, "LAK": 0.039}, {"member": "number 90 of a learned potential's 123 sites", "r²SCAN": 0.022, "PBEsol": 0.021, "LAK": 0.022}, {"member": "number 104 of a learned potential's 123 sites", "r²SCAN": -0.017, "PBEsol": -0.017, "LAK": -0.017}, {"member": "number 117 of a learned potential's 123 sites", "r²SCAN": 0.016, "PBEsol": 0.016, "LAK": 0.016}], "agreement": {"margin": 0.01, "all methods": {"on_each_member's_sign": {"agree": 8, "disagree": 0, "too_close_to_tell": 4}, "on_each_pair's_order": {"agree": 43, "disagree": 0, "too_close_to_tell": 23}}, "PBEsol against r²SCAN": {"on_each_member's_sign": {"agree": 8, "disagree": 0, "too_close_to_tell": 4}, "on_each_pair's_order": {"agree": 43, "disagree": 0, "too_close_to_tell": 23}, "mean_difference": 0.0, "mean_absolute_difference_as_percent_of_the_mean_size": 3.1, "mean_absolute_difference_in_changes_between_members_as_percent_of_their_mean_size": 3.9}, "LAK against r²SCAN": {"on_each_member's_sign": {"agree": 8, "disagree": 0, "too_close_to_tell": 4}, "on_each_pair's_order": {"agree": 43, "disagree": 0, "too_close_to_tell": 23}, "mean_difference": -0.00025, "mean_absolute_difference_as_percent_of_the_mean_size": 3.6, "mean_absolute_difference_in_changes_between_members_as_percent_of_their_mean_size": 4.0}}}, {"quantity": "the segregation energy from the bulk, in eV for each guest, which favours the boundary if negative", "methods_and_checks": ["Plane-wave DFT, of one flat boundary in a small repeat, which r²SCAN relaxed from learned potentials' proposals. Clean, it has about 0.79 fΩ m² in r²SCAN. A resistance is from the Landauer transmission, and leaves out the perfect crystals' ballistic one. We found no usable measurement of what a known amount of an impurity adds to a boundary's resistance. On elemental metals' clean boundaries this method missed its lab check, as in earlier studies, since real polycrystals resisted up to several times as much. These energies haven't been compared with measurements."], "members": [{"member": "number 1 of a learned potential's 123 sites", "r²SCAN": -1.56, "PBEsol": -1.64, "RPBE": -1.35}, {"member": "number 2 of a learned potential's 123 sites", "r²SCAN": -1.44, "PBEsol": -1.54, "RPBE": -1.26}, {"member": "number 3 of a learned potential's 123 sites", "r²SCAN": -1.38, "PBEsol": -1.47, "RPBE": -1.18}, {"member": "number 10 of a learned potential's 123 sites", "note": "The guest moved by 0.8 Å from the potential's site, and may now be at another of this series.", "r²SCAN": -1.56, "PBEsol": -1.64, "RPBE": -1.35}, {"member": "number 24 of a learned potential's 123 sites", "r²SCAN": -0.81, "PBEsol": -0.79, "RPBE": -0.69}, {"member": "number 37 of a learned potential's 123 sites", "r²SCAN": -0.74, "PBEsol": -0.68, "RPBE": -0.64}, {"member": "number 50 of a learned potential's 123 sites", "r²SCAN": -0.48, "PBEsol": -0.47, "RPBE": -0.35}, {"member": "number 64 of a learned potential's 123 sites", "r²SCAN": -0.37, "PBEsol": -0.35, "RPBE": -0.31}, {"member": "number 77 of a learned potential's 123 sites", "r²SCAN": -0.14, "PBEsol": -0.13, "RPBE": -0.07}, {"member": "number 90 of a learned potential's 123 sites", "r²SCAN": -0.16, "PBEsol": -0.15, "RPBE": -0.14}, {"member": "number 104 of a learned potential's 123 sites", "r²SCAN": 0.24, "PBEsol": 0.26, "RPBE": 0.22}, {"member": "number 117 of a learned potential's 123 sites", "r²SCAN": 0.61, "PBEsol": 0.73, "RPBE": 0.6}], "agreement": {"margin": 0.1, "all methods": {"on_each_member's_sign": {"agree": 11, "disagree": 0, "too_close_to_tell": 1}, "on_each_pair's_order": {"agree": 59, "disagree": 0, "too_close_to_tell": 7}}, "PBEsol against r²SCAN": {"on_each_member's_sign": {"agree": 12, "disagree": 0}, "on_each_pair's_order": {"agree": 60, "disagree": 0, "too_close_to_tell": 6}, "mean_difference": -0.00667, "mean_absolute_difference_as_percent_of_the_mean_size": 6.5, "mean_absolute_difference_in_changes_between_members_as_percent_of_their_mean_size": 8.8}, "RPBE against r²SCAN": {"on_each_member's_sign": {"agree": 11, "disagree": 0, "too_close_to_tell": 1}, "on_each_pair's_order": {"agree": 59, "disagree": 0, "too_close_to_tell": 7}, "mean_difference": 0.106, "mean_absolute_difference_as_percent_of_the_mean_size": 14.0, "mean_absolute_difference_in_changes_between_members_as_percent_of_their_mean_size": 11.6}}}]}